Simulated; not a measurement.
{"formula": "Nb2Rh2InSb", "space_group": "I-42d", "property": "band gap under pressure", "method": {"name": "r²SCAN, from cells of slightly less and more volume with the shape and atoms relaxed, at 0 K", "program": "dft", "known_error": "In our tests of r²SCAN on nine mostly stiff crystals without moments, the gap's dE/d ln V was on average 1.0 eV from the measured one and its dE/dP 7 meV per GPa, though a soft crystal's error per GPa can be many times that."}, "notes": ["The slopes leave out spin–orbit coupling, which can change them.", "The remaining notes are on the crystal's structure and ground state.", "In an intermetallic compound, boride, carbide or silicide of a transition metal, the gap in r²SCAN can be too wide as well as too narrow."], "caution": "Some of these results are doubtful; see the notes after them.", "values": {"gap_slope_with_pressure_meV_per_GPa": -0.7, "gap_slope_with_log_volume_eV": 0.11, "least_direct_gap_slope_with_log_volume_eV": 0.11, "hydrostatic_bulk_modulus_GPa": 167}, "structure": {"cell": {"a": 6.16, "c": 12.345}, "sites": [["Nb", "8c", 0, 0, 0.2467], ["Rh", "8d", 0.2591, 0.25, 0.125], ["In", "4a", 0, 0, 0], ["Sb", "4b", 0, 0, 0.5]], "relaxed_in": "r²SCAN", "starting_structure": "a calculated one from the Open Quantum Materials Database"}, "ground_state": {"method": "r²SCAN", "program": "dft", "energy_above_hull_meV_per_atom": 0, "band_gap_eV": 0.48, "band_gap_with_spin_orbit_eV": 0.44, "magnetic_order": "none"}, "notes_on_the_results": {"notes": ["With 2% less and more volume (steps of 0.02 in ln V), and the shape and atoms relaxed, the pressure changes by +3.50 and −3.19 GPa, which is a bulk modulus of 167 GPa. Each 1% of volume changes a by 0.33% and c by 0.34%.", "The r²SCAN gap changes by −3 meV when squeezed and by +1 meV when stretched, so dE/d ln V is 0.11 eV and dE/dP is −0.7 meV per GPa. The two sides differ, so that slope is rough.", "The gap stays direct, so the least direct gap has nearly the same slope.", "A slope of under 1 eV in the volume is within the method's error, so even its sign is unsure."]}, "run_times": {"this_property": ["r²SCAN relaxation in a fixed cell, 5 runs (12 atoms, 200 k-points): from 10 s (1 step) to 21 s (4 steps) on 16 vCPUs (AMD EPYC), summing to 80 s.", "r²SCAN single point with band energies, 3 runs (12 atoms, 5×5×5 k-mesh, bands at 31 k-points): 24 to 27 s each on 4 vCPUs (AMD EPYC), summing to 77 s.", "Together these used 26 vCPU-minutes."]}}